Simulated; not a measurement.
{"material": "amorphous Si₀.₇Zr₀.₃O₂ on monolayer WS₂", "family": "amorphous insulators on monolayer channels", "design": {"channel": "WS2", "host": "Si", "guest": "Zr", "share": 0.3, "nitrogen": 0}, "what": "one periodic stack of amorphous Si₀.₇Zr₀.₃O₂ and monolayer WS₂, with two interfaces", "formula": "W12Zr12H8O84S24Si28", "method": "A stack is periodic, with one perfect trigonal prismatic sheet of 12 formula units between the two faces of a film of the insulator. The film was melted and quenched alone by the learned potential PET-MAD, with every mass set to 25 u, and four hydrogens on each face, which extra anions balance (two H₂O in an oxide). Restraints kept it within 21 Å, the anions apart, and each hydrogen on an anion near its face. That potential, with D3's dispersion, laid the sheet on the film and set the stack's height. Then r²SCAN+rVV10 relaxed its atoms for up to about eight steps at Γ, and r²SCAN at one other k-point lined up the sheet and the film's middle by the potentials at their atoms. The insulator's edges are medians over 6 cells of the glass alone, which PET-MAD quenched and r²SCAN relaxed. They are from PBE0 with 1/ε∞ of exact exchange, in one snapshot of PET-MAD's zero-point and 300 K vibrations. The sheet is cut from the 2H crystal, as r²SCAN+rVV10 relaxes that. Its edges are the free sheet's in HSE06, each moved as spin–orbit coupling moves r²SCAN's. The code is our DFT code, but for the crystal, the spin–orbit shifts and the glass's ε∞, which are VASP's.", "check_against_measurements": {"summary": "This method failed its check, against 20 barriers for holes by photoemission on MoS₂ and WS₂ of one or more layers. A change of insulator was 1.31 eV off (root mean square), where 0.5 was allowed and predicting no change gives 1.28. The values were 1.0 eV off, and the worst, one each of TiO₂ and ZnO, 2.5 eV. Three changes of channel on silica were 0.95 eV off, against 0.57. Six conduction edges by internal photoemission were from 0.4 eV too low to 1.4 eV too high. These figures are from before hydrogen was tethered to the anions in the melt. The channel's gap, which the barrier for electrons subtracts, is unchecked, as are the density, the permittivity and the bonds.", "properties": {}}, "caveats": ["The barriers rest on the dipoles of the film's faces, which the potential and the assumed amount of hydrogen set, and the standard errors leave that out. The potential feels no long-range field, and nothing keeps a film unpolarised. So a stack's barriers are for the film's middle, between faces whose own can differ by 2 eV. An insulator that is grown on a sheet may meet it quite differently, and its screening of the sheet's gap isn't included.", "A stack has a gap if r²SCAN gives it over 0.3 eV at its one k-point. The others are averaged in, and the mean is unsound if they are the majority.", "By our own rule, a cell is partly crystallised if its cations' strongest Bragg peak is over half a perfect crystal's. Glassy ones have 0.15 to 0.4 of it, and some lie between.", "The hybrid's gaps of these glasses can miss those of real films by about 2 eV either way. Silica's is 9.9 eV against a measured 8.9 (Afanas'ev and Stesmans, 2000).", "The quick quench leaves defects in some films, such as molecules of water, or silicon with under four anions."], "against_photoemission": "This very pair wasn't compared. In the check's SiO₂ on monolayer WS₂, the barrier for holes is 0.97 eV above one group's measured value. In the check's SiO₂ on multilayer WS₂, the insulator's conduction edge over the channel's valence edge is 0.59 eV above one group's measured value, and the barrier for holes is 0.85 eV above one group's measured value. This design may miss by another amount.", "this_stack": {"electron_barrier_ev": 1.754, "hole_barrier_ev": 4.347, "r2scan_gap_at_one_k_point_ev": 2.263}, "mean_of_all_stacks": {"electron_barrier_ev": 2.302, "hole_barrier_ev": 3.799, "percent_with_a_gap": 100.0}, "partly_crystallised": false, "strongest_bragg_peak_of_the_cations": 0.201, "closest_pair_across_without_hydrogen": {"atoms": "S–O", "angstrom": 2.96}, "hydrogens_on_no_anion": 0, "oxygens_with_two_or_more_hydrogens": 1, "silicons_with_under_four_anions": 0, "quench_ps": 13.8, "structure_from_learned_potential": {"lattice_angstrom": [[10.97, 0.0, 0.0], [-5.485, 9.5, 0.0], [0.0, 0.0, 27.103]], "sites_fractional": [["W", 0.1844, 0.6892, 0.0462], ["S", 0.8506, 0.3577, 0.989], ["S", 0.8506, 0.356, 0.1041], ["W", 0.3516, 0.0235, 0.0464], ["S", 0.0167, 0.689, 0.9891], ["S", 0.0191, 0.691, 0.1039], ["W", 0.1853, 0.1898, 0.0457], ["S", 0.8509, 0.8558, 0.9889], ["S", 0.8512, 0.8574, 0.104], ["W", 0.3511, 0.5241, 0.0455], ["S", 0.0185, 0.1893, 0.9885], ["S", 0.0187, 0.1905, 0.1033], ["W", 0.518, 0.8566, 0.0457], ["S", 0.1828, 0.5224, 0.9885], ["S", 0.1849, 0.5225, 0.1037], ["W", 0.5168, 0.3558, 0.0466], ["S", 0.185, 0.0228, 0.9886], ["S", 0.1862, 0.0254, 0.104], ["W", 0.6841, 0.6908, 0.0467], ["S", 0.3522, 0.3571, 0.9883], ["S", 0.3497, 0.3571, 0.1025], ["W", 0.8509, 0.0228, 0.0461], ["S", 0.5192, 0.6904, 0.9883], ["S", 0.5169, 0.6906, 0.1033], ["W", 0.684, 0.19, 0.0463], ["S", 0.3506, 0.8562, 0.9884], ["S", 0.3518, 0.8567, 0.1037], ["W", 0.8509, 0.5232, 0.047], ["S", 0.5179, 0.1905, 0.9888], ["S", 0.5173, 0.1904, 0.1042], ["W", 0.0182, 0.857, 0.0465], ["S", 0.6842, 0.5236, 0.9898], ["S", 0.6825, 0.523, 0.1044], ["W", 0.0175, 0.357, 0.046], ["S", 0.6852, 0.0241, 0.9885], ["S", 0.6843, 0.0233, 0.1036], ["Zr", 0.0788, 0.606, 0.5326], ["O", 0.8928, 0.2234, 0.8883], ["Si", 0.4055, 0.8509, 0.3611], ["O", 0.8069, 0.6065, 0.6602], ["O", 0.9176, 0.953, 0.8501], ["O", 0.0145, 0.3709, 0.3766], ["O", 0.363, 0.8925, 0.6533], ["O", 0.5244, 0.8342, 0.5915], ["O", 0.0716, 0.9793, 0.5717], ["O", 0.6542, 0.4405, 0.7819], ["Zr", 0.4436, 0.4158, 0.4867], ["Si", 0.0958, 0.6047, 0.7435], ["Si", 0.7158, 0.4385, 0.5163], ["O", 0.5409, 0.2131, 0.3657], ["Si", 0.6093, 0.8305, 0.7398], ["O", 0.7243, 0.688, 0.8234], ["Si", 0.9633, 0.233, 0.5343], ["Si", 0.6565, 0.3773, 0.3755], ["Zr", 0.754, 0.4371, 0.72], ["Si", 0.2722, 0.3684, 0.5665], ["O", 0.286, 0.6826, 0.3725], ["Si", 0.8265, 0.849, 0.806], ["Si", 0.4014, 0.1187, 0.3323], ["O", 0.0842, 0.0124, 0.4754], ["O", 0.7628, 0.3862, 0.4175], ["O", 0.0311, 0.2325, 0.4767], ["O", 0.3197, 0.2009, 0.6618], ["O", 0.5166, 0.142, 0.6894], ["Si", 0.3378, 0.4378, 0.8562], ["O", 0.4984, 0.4366, 0.2734], ["Zr", 0.9295, 0.7969, 0.6928], ["Si", 0.6525, 0.5171, 0.8319], ["Si", 0.0046, 0.0853, 0.4509], ["Si", 0.6813, 0.5228, 0.6202], ["O", 0.7768, 0.9407, 0.3242], ["O", 0.6577, 0.3479, 0.2284], ["O", 0.4326, 0.1639, 0.2758], ["O", 0.0162, 0.3951, 0.5496], ["O", 0.0391, 0.5184, 0.282], ["O", 0.0828, 0.2707, 0.3026], ["Si", 0.4725, 0.8494, 0.5382], ["O", 0.5512, 0.8144, 0.4942], ["O", 0.2813, 0.4039, 0.6251], ["Zr", 0.9189, 0.3614, 0.4416], ["Si", 0.4698, 0.9791, 0.6978], ["O", 0.2186, 0.2861, 0.8782], ["Si", 0.4939, 0.3045, 0.2393], ["O", 0.4379, 0.5663, 0.4355], ["Si", 0.3639, 0.8072, 0.7884], ["Si", 0.2431, 0.2397, 0.3867], ["O", 0.3066, 0.0438, 0.5208], ["O", 0.1401, 0.6859, 0.6008], ["O", 0.215, 0.332, 0.7168], ["O", 0.954, 0.6157, 0.7368], ["O", 0.8925, 0.5711, 0.2105], ["O", 0.0762, 0.7855, 0.5144], ["O", 0.0681, 0.1451, 0.3946], ["O", 0.3194, 0.4878, 0.5234], ["O", 0.5699, 0.6745, 0.3539], ["Si", 0.6245, 0.8044, 0.3133], ["Si", 0.1984, 0.768, 0.6513], ["O", 0.6515, 0.5296, 0.494], ["O", 0.446, 0.5328, 0.1924], ["Si", 0.1527, 0.3645, 0.7657], ["O", 0.4931, 0.4554, 0.8527], ["Zr", 0.6584, 0.806, 0.6316], ["O", 0.4015, 0.2809, 0.192], ["Zr", 0.3393, 0.6771, 0.4521], ["O", 0.5959, 0.935, 0.6968], ["O", 0.1283, 0.5538, 0.4613], ["Si", 0.4689, 0.2169, 0.6484], ["Si", 0.4689, 0.5594, 0.251], ["Zr", 0.8246, 0.4076, 0.2723], ["O", 0.3322, 0.5499, 0.2785], ["O", 0.4857, 0.1594, 0.596], ["O", 0.7253, 0.9063, 0.782], ["O", 0.3864, 0.3194, 0.5532], ["O", 0.8017, 0.2244, 0.2936], ["O", 0.4044, 0.9426, 0.753], ["O", 0.113, 0.8473, 0.6695], ["O", 0.8004, 0.3062, 0.7132], ["O", 0.1133, 0.231, 0.5606], ["O", 0.2873, 0.4533, 0.8012], ["O", 0.7476, 0.459, 0.3279], ["Zr", 0.0145, 0.1618, 0.8605], ["Zr", 0.1677, 0.4925, 0.322], ["O", 0.1957, 0.7073, 0.7878], ["O", 0.5772, 0.2732, 0.5071], ["O", 0.3097, 0.7479, 0.5211], ["O", 0.3475, 0.9535, 0.3441], ["O", 0.8708, 0.9039, 0.6334], ["O", 0.5665, 0.4519, 0.3944], ["O", 0.2754, 0.1456, 0.3501], ["Si", 0.2203, 0.2723, 0.6641], ["O", 0.6018, 0.7209, 0.2617], ["O", 0.0408, 0.2193, 0.7922], ["O", 0.8736, 0.4831, 0.4992], ["O", 0.5261, 0.0169, 0.5252], ["O", 0.7332, 0.465, 0.5759], ["O", 0.3141, 0.264, 0.4402], ["Zr", 0.6829, 0.0173, 0.4597], ["O", 0.0732, 0.4516, 0.7553], ["O", 0.7437, 0.4882, 0.8731], ["O", 0.1866, 0.6576, 0.6932], ["Si", 0.4686, 0.1289, 0.5377], ["O", 0.3437, 0.5613, 0.8913], ["O", 0.6551, 0.7438, 0.7023], ["O", 0.7775, 0.1492, 0.4029], ["O", 0.4165, 0.8463, 0.8452], ["Si", 0.1334, 0.9504, 0.521], ["O", 0.5846, 0.3857, 0.6564], ["O", 0.5132, 0.8614, 0.3191], ["O", 0.8763, 0.0811, 0.5687], ["O", 0.4556, 0.7408, 0.765], ["O", 0.4736, 0.8871, 0.4174], ["O", 0.808, 0.1968, 0.4998], ["O", 0.315, 0.4049, 0.3633], ["O", 0.9261, 0.8572, 0.7598], ["O", 0.0659, 0.1435, 0.6496], ["O", 0.8371, 0.9747, 0.4516], ["Si", 0.4775, 0.5278, 0.381], ["Si", 0.9962, 0.057, 0.5985], ["Zr", 0.8833, 0.153, 0.3398], ["O", 0.6174, 0.6218, 0.6055], ["H", 0.1198, 0.2477, 0.2741], ["H", 0.9794, 0.6287, 0.1929], ["H", 0.4215, 0.4298, 0.1868], ["H", 0.8148, 0.5451, 0.1879], ["H", 0.8462, 0.2777, 0.8867], ["H", 0.3676, 0.878, 0.8663], ["H", 0.3827, 0.6546, 0.8775], ["H", 0.7348, 0.5141, 0.9064]]}, "structure_after_r2scan": {"lattice_angstrom": [[10.97, 0.0, 0.0], [-5.485, 9.5, 0.0], [0.0, 0.0, 27.103]], "sites_fractional": [["W", 0.1839, 0.699, 0.0405], ["S", 0.8501, 0.3674, 0.9829], ["S", 0.8509, 0.3652, 0.0986], ["W", 0.351, 0.0335, 0.0405], ["S", 0.0166, 0.6991, 0.9829], ["S", 0.0188, 0.7007, 0.0986], ["W", 0.1849, 0.1996, 0.0399], ["S", 0.8501, 0.8652, 0.9828], ["S", 0.8513, 0.8673, 0.0989], ["W", 0.3508, 0.5332, 0.0403], ["S", 0.0171, 0.1979, 0.9822], ["S", 0.0179, 0.1995, 0.0978], ["W", 0.5178, 0.8666, 0.0403], ["S", 0.1833, 0.5326, 0.9826], ["S", 0.1839, 0.5321, 0.0985], ["W", 0.5168, 0.3654, 0.0413], ["S", 0.184, 0.0324, 0.9822], ["S", 0.185, 0.0342, 0.0985], ["W", 0.684, 0.7004, 0.0414], ["S", 0.3527, 0.3673, 0.9827], ["S", 0.3491, 0.3658, 0.0978], ["W", 0.85, 0.0322, 0.0404], ["S", 0.5187, 0.7001, 0.9827], ["S", 0.5165, 0.7003, 0.0985], ["W", 0.6835, 0.1994, 0.0405], ["S", 0.3503, 0.866, 0.9825], ["S", 0.351, 0.8663, 0.0982], ["W", 0.851, 0.533, 0.0413], ["S", 0.5175, 0.2003, 0.9826], ["S", 0.517, 0.1988, 0.0989], ["W", 0.0177, 0.8669, 0.0407], ["S", 0.6839, 0.5333, 0.9841], ["S", 0.6835, 0.5327, 0.0994], ["W", 0.0173, 0.3663, 0.0401], ["S", 0.6839, 0.0333, 0.9823], ["S", 0.6839, 0.0328, 0.0984], ["Zr", 0.0813, 0.6029, 0.5347], ["O", 0.8889, 0.2425, 0.8793], ["Si", 0.4083, 0.8413, 0.3639], ["O", 0.8028, 0.6023, 0.6628], ["O", 0.912, 0.9583, 0.8535], ["O", 0.0182, 0.3644, 0.3786], ["O", 0.3582, 0.8867, 0.6558], ["O", 0.5236, 0.8334, 0.595], ["O", 0.0697, 0.9723, 0.5747], ["O", 0.6426, 0.447, 0.7819], ["Zr", 0.4544, 0.4177, 0.4854], ["Si", 0.0906, 0.5997, 0.7479], ["Si", 0.7203, 0.4364, 0.5181], ["O", 0.5458, 0.204, 0.3678], ["Si", 0.5992, 0.8305, 0.7445], ["O", 0.7198, 0.6912, 0.8277], ["Si", 0.9743, 0.2306, 0.5347], ["Si", 0.6603, 0.3686, 0.3774], ["Zr", 0.744, 0.431, 0.7232], ["Si", 0.2787, 0.3776, 0.5636], ["O", 0.2892, 0.6736, 0.3753], ["Si", 0.8211, 0.8521, 0.8101], ["Si", 0.4064, 0.1108, 0.3341], ["O", 0.0841, 0.0083, 0.4777], ["O", 0.7644, 0.3787, 0.4205], ["O", 0.0311, 0.229, 0.4747], ["O", 0.3153, 0.2069, 0.6602], ["O", 0.5027, 0.1382, 0.692], ["Si", 0.3359, 0.4427, 0.8553], ["O", 0.5016, 0.4332, 0.2751], ["Zr", 0.928, 0.7845, 0.6996], ["Si", 0.6481, 0.5196, 0.8339], ["Si", 0.0064, 0.0802, 0.451], ["Si", 0.6793, 0.5189, 0.6222], ["O", 0.7812, 0.935, 0.3246], ["O", 0.6601, 0.3444, 0.2304], ["O", 0.4373, 0.1594, 0.2779], ["O", 0.0213, 0.3921, 0.55], ["O", 0.042, 0.513, 0.2844], ["O", 0.0843, 0.2639, 0.3031], ["Si", 0.4745, 0.8479, 0.5408], ["O", 0.5558, 0.8127, 0.498], ["O", 0.277, 0.4097, 0.6224], ["Zr", 0.924, 0.3562, 0.4434], ["Si", 0.4594, 0.9765, 0.7014], ["O", 0.2129, 0.2965, 0.8788], ["Si", 0.4955, 0.2999, 0.241], ["O", 0.4457, 0.5636, 0.4343], ["Si", 0.3531, 0.8105, 0.7933], ["Si", 0.2473, 0.2327, 0.3883], ["O", 0.3067, 0.0457, 0.5236], ["O", 0.1354, 0.679, 0.6042], ["O", 0.204, 0.3356, 0.7134], ["O", 0.948, 0.6111, 0.7393], ["O", 0.9029, 0.5649, 0.2112], ["O", 0.0799, 0.7838, 0.5171], ["O", 0.0719, 0.1375, 0.3949], ["O", 0.33, 0.4983, 0.5199], ["O", 0.58, 0.6662, 0.3536], ["Si", 0.6292, 0.7974, 0.3138], ["Si", 0.194, 0.7616, 0.6547], ["O", 0.6611, 0.53, 0.4942], ["O", 0.4449, 0.5257, 0.1933], ["Si", 0.1504, 0.3598, 0.7659], ["O", 0.4914, 0.4597, 0.8567], ["Zr", 0.6494, 0.7968, 0.636], ["O", 0.4005, 0.2759, 0.1947], ["Zr", 0.3426, 0.6665, 0.4559], ["O", 0.5873, 0.9366, 0.7023], ["O", 0.1313, 0.551, 0.4637], ["Si", 0.4619, 0.2149, 0.6496], ["Si", 0.4705, 0.5542, 0.2514], ["Zr", 0.8268, 0.4028, 0.273], ["O", 0.3364, 0.5466, 0.2806], ["O", 0.484, 0.1577, 0.598], ["O", 0.7198, 0.9075, 0.7851], ["O", 0.4008, 0.3362, 0.5539], ["O", 0.8028, 0.2187, 0.2949], ["O", 0.3874, 0.9395, 0.7554], ["O", 0.11, 0.8427, 0.6732], ["O", 0.7858, 0.2959, 0.7211], ["O", 0.1281, 0.2383, 0.5545], ["O", 0.2928, 0.447, 0.7979], ["O", 0.7512, 0.4515, 0.33], ["Zr", 0.0092, 0.1688, 0.8628], ["Zr", 0.1704, 0.4859, 0.3236], ["O", 0.1854, 0.7045, 0.7923], ["O", 0.5803, 0.2715, 0.5093], ["O", 0.3121, 0.7447, 0.5241], ["O", 0.3524, 0.9453, 0.3458], ["O", 0.8639, 0.8944, 0.6373], ["O", 0.567, 0.4409, 0.3961], ["O", 0.2809, 0.1369, 0.3531], ["Si", 0.2143, 0.2773, 0.6611], ["O", 0.604, 0.7162, 0.2617], ["O", 0.0444, 0.2133, 0.7926], ["O", 0.8773, 0.4787, 0.5019], ["O", 0.5253, 0.0146, 0.5278], ["O", 0.7348, 0.4645, 0.5779], ["O", 0.3157, 0.2597, 0.4424], ["Zr", 0.6874, 0.0137, 0.461], ["O", 0.0677, 0.4472, 0.7601], ["O", 0.7449, 0.4837, 0.87], ["O", 0.1813, 0.6525, 0.6974], ["Si", 0.4694, 0.1273, 0.5396], ["O", 0.3367, 0.5718, 0.885], ["O", 0.6391, 0.7387, 0.7068], ["O", 0.7801, 0.1425, 0.4038], ["O", 0.4088, 0.8603, 0.8489], ["Si", 0.1338, 0.9482, 0.5234], ["O", 0.5834, 0.3814, 0.658], ["O", 0.517, 0.8519, 0.3222], ["O", 0.8859, 0.0776, 0.5685], ["O", 0.4471, 0.745, 0.7709], ["O", 0.4761, 0.8777, 0.4201], ["O", 0.8119, 0.191, 0.5017], ["O", 0.318, 0.3965, 0.3641], ["O", 0.9201, 0.8563, 0.7639], ["O", 0.0616, 0.1445, 0.6475], ["O", 0.8392, 0.9686, 0.4521], ["Si", 0.4822, 0.5201, 0.38], ["Si", 0.9833, 0.0352, 0.6028], ["Zr", 0.8851, 0.1469, 0.34], ["O", 0.6125, 0.616, 0.6084], ["H", 0.1198, 0.2406, 0.2742], ["H", 0.996, 0.6297, 0.1991], ["H", 0.4202, 0.4216, 0.1881], ["H", 0.8348, 0.55, 0.1858], ["H", 0.8429, 0.2972, 0.8766], ["H", 0.3489, 0.8657, 0.8737], ["H", 0.4093, 0.6668, 0.878], ["H", 0.753, 0.5144, 0.9038]]}, "definitions": "The barrier for holes is the channel's valence edge less the insulator's, and that for electrons is the insulator's conduction edge less the channel's. By our own rule, the glass's valence edge passes over one filled level for every 20 anions, which in oxides usually puts it 0.2 to 0.7 eV under the highest, and with nitrogen can put it further. Its conduction edge passes over up to as many empty levels that are spread over fewer than ten atoms.", "run_times": ["r²SCAN and HSE06 on the channel in our DFT code, 2 runs (3 to 12 atoms): 22 to 28 s each on 16 vCPUs (AMD EPYC, Intel Xeon).", "melt, quench and vibrations of the glass with PET-MAD, 6 runs (111 atoms): 1,100 to 2,789 s each on 4 vCPUs (AMD EPYC, Intel Xeon).", "r²SCAN relaxation of the glass in our DFT code, 6 runs (111 atoms): 137 to 367 s each on 16 vCPUs (AMD EPYC, Intel Xeon).", "levels of the glass in our DFT code, once with HSE06 and twice with dielectric-dependent PBE0, 6 runs (111 atoms): 236 to 490 s each on 16 vCPUs (AMD EPYC, Intel Xeon).", "melt and quench of the film with PET-MAD, 16 runs (132 atoms): 725 to 1,643 s each on 4 vCPUs (AMD EPYC, Intel Xeon).", "relaxation of the sheet on the film with PET-MAD and D3, 16 runs (168 atoms): 282 to 902 s each on 4 vCPUs (AMD EPYC, Intel Xeon).", "r²SCAN+rVV10 relaxation of the stack in our DFT code, 16 runs (168 atoms): 51 to 141 s each on 16 vCPUs (AMD EPYC, Intel Xeon)."]}